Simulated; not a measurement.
{"formula": "Sr2Mg(BO3)2", "space_group": "R-3m", "property": "band gap", "method": {"name": "HSE06, without phonons or spin–orbit coupling, but for the values that name the coupling", "program": "dft"}, "caution": "The crystal's structure or ground state is in some doubt; see the notes after the results.", "values": {"band_gap_eV": 6.19, "gap_type": "direct", "valence_top_at": "Γ", "conduction_bottom_at": "Γ", "least_direct_gap_eV": 6.19, "band_gap_with_spin_orbit_eV": 6.19}, "measured": ["Measured on Sr2Mg(BO3)2 (C2/m): optical gap 7.21 eV (single crystal, UV cut-off edge in transmission)."], "structure": {"cell": {"a": 5.189, "c": 15.957}, "sites": [["Sr", "6c", 0, 0, 0.2207], ["Mg", "3a", 0, 0, 0], ["B", "6c", 0, 0, 0.4145], ["O", "18h", 0.1534, 0.8466, 0.5858]], "relaxed_in": "r²SCAN", "starting_structure": "a calculated one from the Open Quantum Materials Database"}, "ground_state": {"method": "r²SCAN", "program": "dft", "energy_above_hull_meV_per_atom": 14, "band_gap_eV": 5.19, "magnetic_order": "none"}, "notes_on_the_results": {"notes": ["Spin–orbit coupling doesn't change the gap in r²SCAN on this structure, and so is taken not to change HSE06's.", "The remaining notes are on the crystal's structure and ground state.", "The crystal lies 14 meV per atom above another structure of this formula, a measured one (COD 2215221) in space group C2/m."], "on_the_method": {"known_error": "In our tests on 19 crystals other than halides to which it gave over 6 eV, HSE06 missed the measured gap, mostly an edge of absorption, by 0.65 eV on average, and was usually too narrow."}}, "run_times": {"this_property": ["HSE06 single point (11 atoms, 50 k-points): 6 s on 16 vCPUs (AMD EPYC).", "r²SCAN+SOC single point with band energies (11 atoms, 108 k-points, with a search for the band edges over many further k-points): 7 s on 16 vCPUs (AMD EPYC).", "Together these used 3.5 vCPU-minutes.", "Of these, the runs added for a study of the band edges with spin–orbit coupling (methods run: r²SCAN+SOC) used 1.9 vCPU-minutes.", "A calculation may also rest on runs that weren't added for it."]}}